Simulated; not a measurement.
{"material": "amorphous Hf₆₁Al₃₉ oxide", "family": "amorphous high-κ oxides", "design": {"base": "Hf", "second": "Al", "second_percent": 39, "third": null, "third_percent": 0, "fourth": null, "fourth_percent": 0, "nitrogen": 0}, "nominal_atomic_percent": {"Al": 13.9, "Hf": 21.75, "O": 64.35}, "method": "One cell of this glass, which learned potentials quenched from the melt and DFT then relaxed. One cell's values scatter about the glass's. Springs kept the hot anions from pairing. So fast a quench leaves more disorder than a real glass has, and the composition may really crystallise or unmix. VASP then calculated the cells in r²SCAN+rVV10 at one k-point, without spin. A cell counts as relaxed if no force is over 0.15 eV/Å. A learned potential proposes how the ions follow a strain or a field, and directions in which it slides are pinned. That can leave one cell's modulus a fifth too high. The moduli are Voigt's averages, an upper bound. Neighbours are counted within 1.32 times the cation's usual distance to its three nearest anions, and their means are over the cations. The mean bond length averages each kind of bond's median. The formation energy is from the elements' crystals and molecules, whose runs had their own cutoff and k-meshes, with no correction. The electrons' responses are plain r²SCAN's. The spectrum is of independent electrons on a finer mesh, with the empty bands raised by HSE06's shift. Tauc's line is fitted where α is 30,000 to 200,000 per cm, and no gap is given where it ends well below the cells' lowest transitions. The index is at 633 nm, from ε∞ in a finite field, with that spectrum's dispersion.", "check_against_measurements": {"summary": "Against measurements on dense films and bulk glasses of oxides and oxynitrides, this method's mean error, and its root-mean-square error in a change, were: density 1% low and 5% (45 cases); Young's modulus 18% low and 21% (29 cases); index 1% high and 3% (34 cases); dielectric constant κ 3% low and 37% (76 cases); Tauc gap 13% low and 23% (31 cases, and 1 with no value). Over amorphous materials of all sorts, they were 1% high and 2% for 50 bond lengths, and 1% high and 13% for 53 coordination numbers. No formation energy or thermal conductivity was compared.", "properties": {"density": {"bar": "met", "least_change_taken_as_resolved": "12%"}, "Young's modulus": {"bar": "missed, with an error in a change of 21% (23% among films), against a bar of 11% and 64% for predicting no change", "least_change_taken_as_resolved": "26%"}, "refractive index": {"bar": "missed, with an error in a change of 4.1% among films, against a bar of 3.5% and 19% for predicting no change", "least_change_taken_as_resolved": "7%"}, "dielectric constant κ": {"bar": "missed, with an error in a change of 37% (45% among films), against a bar of 15% and 90% for predicting no change", "least_change_taken_as_resolved": "57%"}, "Tauc gap": {"bar": "missed, with an error in a change of 23%, against a bar of 9% and 39% for predicting no change", "least_change_taken_as_resolved": "26%"}, "mean bond length": {"bar": "missed, with an error in a change of 2.7% among films, against a bar of 2% and 22% for predicting no change", "least_change_taken_as_resolved": "4%"}, "mean coordination number": {"bar": "missed, with an error in a change of 13% (15% among films), against a bar of 10% and 69% for predicting no change", "least_change_taken_as_resolved": "17%"}}}, "atoms_in_the_cell": {"Al": 14, "Hf": 22, "O": 65}, "density_g_per_cm3": 7.355, "youngs_modulus_gpa": 149.42, "mean_coordination": 5.611, "mean_bond_length_angstrom": 2.007, "formation_energy_ev_per_atom": -3.539, "static_dielectric_constant": 14.827, "refractive_index": 1.948, "tauc_gap_ev": 5.564, "bulk_modulus_gpa": 130.554, "shear_modulus_gpa": 57.063, "electronic_dielectric_constant": 3.699, "hse06_gap_between_levels_at_gamma_ev": 4.938, "failures": [], "structure_from_the_learned_potential": {"cubic_cell_side_angstrom": 10.659, "positions_angstrom": {"Al": [[4.136, 1.518, 3.575], [2.461, 0.313, 0.896], [3.683, 4.096, 4.406], [3.052, 3.524, 10.508], [9.698, 1.793, 6.825], [9.432, 6.941, 5.028], [8.061, 2.286, 1.241], [6.953, 10.596, 2.762], [5.833, 3.623, 2.192], [5.325, 2.811, 6.767], [0.048, 1.1, 3.892], [6.14, 3.16, 9.749], [9.011, 4.966, 10.653], [8.962, 9.732, 4.79]], "Hf": [[5.791, 6.044, 5.735], [5.453, 6.177, 10.493], [8.215, 5.448, 2.895], [2.687, 9.458, 3.778], [7.666, 8.069, 7.648], [4.097, 0.595, 9.029], [3.278, 8.0, 7.695], [7.997, 0.564, 8.886], [8.324, 4.42, 7.901], [0.296, 7.282, 2.136], [2.373, 1.248, 6.192], [0.597, 10.067, 8.9], [0.406, 3.564, 1.805], [0.016, 4.246, 5.391], [5.129, 7.033, 2.748], [8.015, 8.118, 0.294], [0.796, 5.438, 8.923], [2.269, 6.568, 5.365], [7.63, 2.1, 4.584], [9.817, 10.569, 1.409], [2.713, 7.964, 0.191], [5.666, 10.055, 5.925]], "O": [[10.361, 4.469, 7.42], [2.672, 8.576, 5.793], [5.841, 1.163, 3.269], [9.97, 8.651, 0.893], [4.092, 7.233, 9.417], [8.687, 6.361, 1.05], [6.054, 1.303, 9.294], [8.908, 5.269, 4.771], [8.683, 3.138, 5.977], [2.025, 4.577, 4.956], [6.271, 3.633, 7.961], [4.337, 3.28, 2.941], [4.57, 8.766, 3.452], [3.519, 9.902, 10.478], [2.241, 4.214, 9.154], [7.476, 6.035, 6.932], [4.744, 4.191, 10.267], [3.98, 0.107, 5.038], [9.862, 0.272, 7.784], [6.202, 7.701, 1.105], [0.295, 6.346, 5.51], [4.099, 6.478, 6.651], [0.678, 2.318, 6.36], [3.141, 0.524, 2.523], [1.394, 0.244, 4.701], [7.113, 3.669, 3.483], [6.852, 7.288, 9.355], [10.473, 2.905, 3.868], [1.792, 6.524, 7.485], [6.705, 6.533, 3.975], [8.653, 2.33, 8.257], [9.293, 0.813, 5.256], [10.009, 10.036, 3.383], [7.526, 4.343, 9.88], [2.098, 0.312, 8.05], [7.694, 9.785, 1.422], [0.798, 0.152, 0.008], [9.309, 5.929, 9.099], [3.261, 2.418, 4.869], [6.131, 8.095, 6.285], [1.934, 9.112, 1.732], [6.396, 2.587, 0.873], [2.238, 3.776, 1.368], [9.038, 8.387, 5.985], [4.491, 9.748, 7.663], [8.772, 1.158, 0.086], [1.723, 8.454, 9.035], [3.881, 6.621, 1.188], [6.176, 5.284, 1.721], [8.808, 3.828, 1.537], [7.246, 9.949, 4.393], [7.181, 10.083, 7.388], [4.078, 5.909, 4.136], [0.414, 1.389, 2.098], [1.708, 7.567, 3.613], [8.668, 9.205, 9.278], [8.288, 1.257, 2.685], [10.588, 4.181, 10.532], [3.962, 1.956, 7.462], [6.263, 1.511, 5.944], [10.613, 5.351, 2.648], [3.181, 1.728, 10.497], [5.126, 4.097, 5.589], [1.151, 6.7, 0.313], [9.241, 7.451, 3.368]]}}, "structure_relaxed_by_dft": {"cubic_cell_side_angstrom": 10.646, "positions_angstrom": {"Al": [[4.13, 1.517, 3.581], [2.462, 0.304, 0.895], [3.681, 4.095, 4.402], [3.045, 3.519, 10.495], [9.681, 1.796, 6.812], [9.412, 6.924, 5.03], [8.054, 2.276, 1.236], [6.937, 10.57, 2.747], [5.824, 3.617, 2.189], [5.317, 2.803, 6.757], [0.051, 1.1, 3.883], [6.132, 3.156, 9.738], [9.002, 4.964, 10.644], [8.97, 9.708, 4.772]], "Hf": [[5.778, 6.043, 5.729], [5.45, 6.169, 10.475], [8.201, 5.433, 2.896], [2.68, 9.451, 3.784], [7.66, 8.061, 7.633], [4.089, 0.59, 9.017], [3.266, 8.0, 7.697], [7.986, 0.562, 8.869], [8.306, 4.42, 7.892], [0.289, 7.285, 2.143], [2.368, 1.246, 6.199], [0.564, 10.026, 8.892], [0.404, 3.568, 1.802], [0.014, 4.24, 5.38], [5.127, 7.029, 2.746], [8.019, 8.1, 0.285], [0.793, 5.436, 8.909], [2.265, 6.561, 5.362], [7.625, 2.075, 4.57], [9.818, 10.562, 1.398], [2.712, 7.945, 0.201], [5.658, 10.037, 5.902]], "O": [[10.342, 4.472, 7.41], [2.671, 8.576, 5.785], [5.838, 1.153, 3.276], [9.961, 8.639, 0.881], [4.09, 7.226, 9.407], [8.682, 6.352, 1.06], [6.044, 1.305, 9.283], [8.883, 5.258, 4.773], [8.667, 3.131, 5.969], [2.022, 4.572, 4.939], [6.261, 3.632, 7.953], [4.333, 3.271, 2.94], [4.586, 8.768, 3.473], [3.525, 9.88, 10.469], [2.244, 4.212, 9.135], [7.471, 6.032, 6.918], [4.734, 4.181, 10.258], [3.96, 0.113, 5.041], [9.847, 0.287, 7.768], [6.207, 7.682, 1.101], [0.291, 6.334, 5.496], [4.083, 6.482, 6.642], [0.673, 2.324, 6.344], [3.138, 0.522, 2.525], [1.392, 0.246, 4.698], [7.112, 3.652, 3.472], [6.848, 7.281, 9.341], [10.439, 2.899, 3.856], [1.778, 6.528, 7.471], [6.697, 6.523, 3.969], [8.629, 2.328, 8.242], [9.291, 0.807, 5.243], [10.018, 10.017, 3.367], [7.515, 4.347, 9.87], [2.083, 0.282, 8.04], [7.685, 9.774, 1.403], [0.806, 0.145, 10.644], [9.297, 5.942, 9.101], [3.261, 2.42, 4.878], [6.119, 8.078, 6.265], [1.923, 9.106, 1.733], [6.394, 2.588, 0.87], [2.238, 3.798, 1.367], [9.035, 8.379, 5.982], [4.492, 9.739, 7.655], [8.763, 1.155, 0.076], [1.711, 8.432, 9.043], [3.886, 6.612, 1.191], [6.164, 5.277, 1.723], [8.803, 3.818, 1.53], [7.253, 9.948, 4.389], [7.155, 10.062, 7.383], [4.075, 5.909, 4.135], [0.423, 1.399, 2.088], [1.708, 7.561, 3.608], [8.697, 9.189, 9.243], [8.285, 1.242, 2.675], [10.573, 4.173, 10.51], [3.953, 1.957, 7.466], [6.251, 1.502, 5.942], [10.585, 5.347, 2.659], [3.164, 1.721, 10.484], [5.119, 4.094, 5.586], [1.145, 6.687, 0.326], [9.224, 7.452, 3.374]]}}, "run_times": ["melt and quench on the learned potential PET-MAD-S 1.6 (with VASP's single points, to correct its pressure), 6 runs (101 atoms): 4,702 to 8,519 s each on 4 vCPUs (AMD EPYC).", "r²SCAN+rVV10 relaxation in VASP, 6 runs (101 atoms): 289 to 581 s each on 16 vCPUs (AMD EPYC).", "r²SCAN response to a field in VASP, 4 runs (101 atoms): 656 to 2,003 s each on 16 vCPUs (AMD EPYC, Intel Xeon).", "r²SCAN+rVV10 force constants in VASP, 4 runs (101 atoms): 492 to 885 s each on 16 vCPUs (AMD EPYC).", "r²SCAN+rVV10 elastic constants in VASP, 6 runs (101 atoms): 798 to 1,071 s each on 16 vCPUs (AMD EPYC, Intel Xeon).", "HSE06 levels in VASP, 4 runs (101 atoms): 129 to 172 s each on 16 vCPUs (AMD EPYC, Intel Xeon).", "r²SCAN optical spectrum in VASP, 4 runs (101 atoms): 443 to 712 s each on 16 vCPUs (AMD EPYC, Intel Xeon)."]}